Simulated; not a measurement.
{"film": "amorphous Y₂O₃", "guest": "Re", "charge": "+2", "method": "Plane-wave PAW DFT in our DFT code, at Γ, in fixed periodic cells with one added atom of the guest. Many starts were proposed by a learned potential, and r²SCAN found every structure here, with a cutoff of 330 eV, coarse grids and a held total spin. Energies are single points at those structures, with a free spin and the program's search for lower electronic states, in r²SCAN, r²SCAN+rVV10 and PBEsol at 570 eV, and in HSE06 and DD-PBE0 at 510 eV. (The cutoffs are smooth, and the program's warnings quote their upper ends, 10% higher.) Another method may prefer another site, spin or path than r²SCAN's. DD-PBE0 is PBE0 with 1/ε∞ of exact exchange, here 0.26. A full shell with a wide gap was tested for a magnetic state only in r²SCAN. There is no spin–orbit coupling, and no thermal or zero-point term. A cell's highest filled and lowest empty Kohn–Sham levels are given where they lie at the guest, shifted for its images, which can put them outside the gap.", "cells": "The film is modelled by 6 periodic cells, with no surface, which were chosen from 12 for a low energy and a wide gap. First the learned potential PET-MAD-S 1.6 quenched them from the melt at a median rate of about 600 K/ps, with springs to keep hot anions from pairing. r²SCAN, in an earlier build of our DFT code, then aged each by keeping whichever of over 100 local disturbances lowered it, and r²SCAN+rVV10 relaxed it to zero stress. This record uses 1 of them. Cell 1 is left out, as its film partly crystallised during the searches.", "check_against_measurements": "This film and charge haven't been checked. In the method's main check, which it missed, singly charged ions' barriers in SiO₂ and As₂Se₃ were about a quarter too low. Six looser comparisons were from 56% too low to 31% too high, and four disputed or doubtful measurements were missed by factors of 2 to 9.", "known_errors": "Cells' barriers scatter by a median 21% of their mean. A missed chain leaves a barrier too high, and a missed site too low. Searched twice as hard from another seed, 11 barriers under 2.8 eV moved by a mean of 7% (37% at worst). Higher ones are usually too high: 11 moved by a mean of 12% (39% at worst), mostly downwards. The RPA, at r²SCAN's structures, differed from 113 full shells' barriers by a mean of 4%, and VASP's r²SCAN from 14 barriers by 1%. In cells four times as large, 9 barriers at charge +1 moved by a mean of 1.4%, and 3 other saddles weren't found again. Real films have rarer and deeper traps, and other defects, than a few small cells do.", "film_alone": {"atoms_in_a_cell": {"O": 63, "Y": 42}, "density_g_per_cm3": 5.19, "r²SCAN_permittivity_at_Γ_as_a_median_of_three_cells": {"static": 17.87, "optical": 3.85}, "gap_at_Γ_eV": {"r²SCAN": 4.22, "r²SCAN+rVV10": 4.15, "PBEsol": 3.64, "HSE06": 5.21, "DD-PBE0": 6.03}}, "definitions": "A cell's barrier is the highest top on the lowest chain of hops found that takes the guest from its lowest site to a site at least 10 Å away, and counts from the lowest site. The search, in r²SCAN, pulled the guest from the low sites in many directions, ran elastic bands between some of them, converged the saddles that mattered, and relaxed to both sides of each. The other methods were run only at the first site and r²SCAN's one or two highest tops, so they can miss their own highest. It's that atom's own barrier, with no field and no other defect. The charge is the whole cell's, and the barrier has no correction for its images. The film's strain energy is that of its atoms as they stand, with the guest taken away, over the untouched film. Its lasting change compares the last site with the first, each emptied and relaxed. Two of the film's atoms count as bonded up to 0.33 Å over their covalent radii's sum, unless both are Si, Ge, B or P and they share two or more N, O or C neighbours. A bond is listed as broken or made only if their distance also changes by over 0.5 Å, and a metal's contacts with metals, Si or Ge aren't listed.", "this_charge's_mean_energy_over_the_stablest_at_mid-gap_eV": {"r²SCAN": 0.0, "HSE06": 0.08}, "mean_barrier_eV": {"r²SCAN": 3.33, "r²SCAN+rVV10": 3.33, "PBEsol": 3.32, "HSE06": 3.48, "DD-PBE0": 3.5}, "methods_spread_percent_of_r²SCAN's": 5, "rates": {"about": "log₁₀ of the rate a second of such a move, from each method's mean barrier, with an assumed prefactor of 10¹³ a second, no field, and the film and the charge unchanged. An error of 0.2 eV is 1.5 powers of ten at 400 °C.", "100 °C": {"r²SCAN": -32.0, "r²SCAN+rVV10": -32.0, "PBEsol": -31.8, "HSE06": -34.0, "DD-PBE0": -34.3, "r²SCAN's_slowest_and_fastest_cells": [-31.9, -31.9]}, "400 °C": {"r²SCAN": -11.9, "r²SCAN+rVV10": -11.9, "PBEsol": -11.9, "HSE06": -13.1, "DD-PBE0": -13.2, "r²SCAN's_slowest_and_fastest_cells": [-11.9, -11.9]}}, "by_cell": {"cell 2": {"search": "7 paths that a learned potential proposed, 331 pulls and 15 bands met 188 sites and 39 converged saddles, in 17,624 force calls, of which the last 5,254 gained little or nothing.", "barrier_eV": {"r²SCAN": 3.33, "r²SCAN+rVV10": 3.33, "PBEsol": 3.32, "HSE06": 3.48, "DD-PBE0": 3.5}, "r²SCAN": {"lowest_site": {"film's_bonds_changed": {"broken": {"Y–O": 10}, "made": {"Y–O": 9}}, "neighbours_Å": "O 1.99, O 1.99, O 2.03, O 2.10, Y 3.31", "guest's_Bader_charge_e": 1.11, "cell's_moment_μB": 3.0, "guest's_Hirshfeld_moment_μB": 2.15, "highest_filled_level": {"over_the_film's_valence_edge_eV": 1.65, "share_on_the_guest": 0.56}, "lowest_empty_level": {"over_the_film's_valence_edge_eV": 3.21, "share_on_the_guest": 0.53}, "film's_strain_energy_eV": 3.94, "atoms_within_3.6_Å_of_the_guest_xyz": "O 1.02 -1.43 0.93; O -1.50 -1.12 -0.68; O -0.85 1.37 -1.23; O 0.92 1.42 1.25; Y -2.80 0.87 0.11; Y -0.08 3.10 -0.11; Y -0.82 1.40 2.84; Y -0.61 -2.23 2.35; Y 2.99 -0.66 -1.27; O 1.65 -2.39 -1.70; O 0.19 -0.44 3.42; Y 2.33 -0.48 2.58; O 2.07 0.65 -2.77; Y -0.33 -2.27 -2.74"}, "highest_top": {"distance_from_the_lowest_site_Å": 4.2, "film's_bonds_changed_since_then": {"broken": {"Y–O": 15}, "made": {"Y–O": 16}}, "neighbours_Å": "O 1.89, O 1.90, O 2.09, Y 2.79, Y 2.95", "guest's_Bader_charge_e": 1.02, "cell's_moment_μB": 3.0, "guest's_Hirshfeld_moment_μB": 2.12, "highest_filled_level": {"over_the_film's_valence_edge_eV": 1.18, "share_on_the_guest": 0.56}, "lowest_empty_level": {"over_the_film's_valence_edge_eV": 2.63, "share_on_the_guest": 0.6}, "film's_strain_energy_eV": 4.86, "atoms_within_3.6_Å_of_the_guest_xyz": "O -1.38 0.61 -1.14; O 0.64 1.44 1.06; O -0.50 -1.80 -0.94; Y 0.54 -0.58 -2.68; Y -0.21 -0.34 2.92; O -1.73 -1.60 1.80; Y -2.96 -0.81 0.15; Y 0.77 2.88 -0.83; O 1.77 1.39 -2.35; Y -0.14 -3.09 1.01; O 1.18 -1.94 2.38; O 2.54 -1.31 -1.84; O 3.39 0.31 0.72; O -3.20 1.10 1.06"}, "hops": [{"top_eV": 2.59, "neighbours_at_the_top_Å": "O 2.00, O 2.03, O 2.04, O 2.15", "next_site_eV": 1.99, "neighbours_there_Å": "O 2.05, O 2.05, O 2.05, O 2.16, O 2.22, Y 2.75, Y 2.88", "guest_moves_Å": 3.1, "film's_largest_move_Å": 1.5, "lesser_sites_passed": 3}, {"top_eV": 3.15, "neighbours_at_the_top_Å": "O 2.02, O 2.04, O 2.27, O 2.28, O 2.57, O 2.70, Y 2.73", "next_site_eV": 2.4, "neighbours_there_Å": "O 2.00, O 2.00, O 2.05, O 2.09, Y 2.78, Y 2.78, Y 2.93", "guest_moves_Å": 1.3, "film's_largest_move_Å": 0.4}, {"top_eV": 3.33, "neighbours_at_the_top_Å": "O 1.89, O 1.90, O 2.09, Y 2.79, Y 2.95", "next_site_eV": 1.7, "neighbours_there_Å": "O 1.99, O 2.00, O 2.02, O 2.08", "guest_moves_Å": 2.5, "film's_largest_move_Å": 1.1, "lesser_sites_passed": 1}, {"top_eV": 2.7, "neighbours_at_the_top_Å": "O 2.06, O 2.10, O 2.10, O 2.16, O 2.44", "next_site_eV": 0.48, "neighbours_there_Å": "O 1.97, O 2.00, O 2.08, O 2.17", "guest_moves_Å": 1.4, "film's_largest_move_Å": 0.7}, {"top_eV": 2.14, "top_is": "the highest point of a pull or a band, as no saddle converged", "neighbours_at_the_top_Å": "O 1.84, O 2.02, O 2.02", "next_site_eV": 0.16, "neighbours_there_Å": "O 1.96, O 2.04, O 2.04, O 2.05", "guest_moves_Å": 1.9, "film's_largest_move_Å": 0.9}, {"top_eV": 3.15, "top_is": "the highest point of a pull or a band, as no saddle converged", "neighbours_at_the_top_Å": "O 1.84, O 1.94, O 1.98, Y 3.18", "next_site_eV": 2.18, "neighbours_there_Å": "O 1.93, O 2.02, O 2.03, O 2.10, Y 2.93", "guest_moves_Å": 2.5, "film's_largest_move_Å": 0.8, "lesser_sites_passed": 1}], "film's_bonds_changed_at_the_end": {"broken": {"Y–O": 12}, "made": {"Y–O": 10}}, "lasting_change_in_the_film_eV": -0.97}}}, "run_times": ["further relaxations at one charge, in r²SCAN at the searches' cutoff, in our DFT code (106 atoms): 200 s on one H100.", "a stretch of the search for hops, in r²SCAN at the searches' cutoff, in our DFT code, 3 runs (106 atoms): 625 to 1,350 s each on one H100.", "searches for saddles and their ends with a learned potential, and not DFT, 2 runs (106 atoms): 653 to 684 s each on one shared H100.", "saddles from proposed paths, in r²SCAN at the searches' cutoff, in our DFT code (106 atoms): 427 s on one H100.", "bands that could complete a lower chain, in r²SCAN at the searches' cutoff, in our DFT code (106 atoms): 120 s on one H100.", "single points in r²SCAN, with the search for lower states, in our DFT code, 4 runs (105 to 106 atoms): 304 to 1,760 s each on 8 vCPUs (AMD EPYC 9755).", "single points in r²SCAN, then r²SCAN+rVV10, then PBEsol, with the search for lower states, in our DFT code, 3 runs (106 atoms): 294 to 819 s each on 8 vCPUs (AMD EPYC 9755).", "single points in HSE06, then DD-PBE0, with the search for lower states, in our DFT code, 3 runs (106 atoms): 39 to 45 s each on one H100.", "relaxations of the film with the guest taken out, in r²SCAN at the searches' cutoff, in our DFT code (105 atoms): 395 s on 4 vCPUs (AMD EPYC 9755)."]}